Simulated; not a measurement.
{"formula": "K3PrTm2Se6", "space_group": "C2/m", "property": "relaxed structure and formation energy", "method": {"name": "r²SCAN+rVV10", "program": "our DFT code"}, "notes": ["A learned potential took the relaxation's first steps, and DFT finished it. No distortion of lower symmetry was looked for, except any that an order of spins or orbitals brings, so the crystal may be unstable against one.", "The hull is built from a list of measured and predicted phases of these elements, in the same method. Most of those were relaxed by a learned potential and then loosely by DFT, which in a few left the potential's cell as it was.", "A label such as K1 counts that element's sites, in the structure's order.", "The formation energy is relative to bcc K, double hcp Pr, hcp Tm (taken without spin, though weak 5d moments would lower that metal by about 25 meV per atom in r²SCAN with 4f frozen) and trigonal Se.", "Our list of phases has no other structure of this formula, so none was compared.", "Pr and Tm are calculated as trivalent, with their 4f electrons held in the core, so those moments and levels are left out. Their PAW files are pslibrary's, regenerated with an added f projector that was set by agreement with VASP.", "Holding 4f in the core leaves false steps in formation energy from one lanthanide to the next. The energy above the hull mostly cancels these steps. A frozen 4f shell overstates the lanthanides' contraction. In our r²SCAN tests against measured cells, insulators' volumes were typically 2% too large with Pr or Nd and 1 to 2% too small with Dy to Tm, against 0.5% too large with Y, La or Lu. Tm's empty 4f level may really lie below the conduction band, and narrow the gap.", "The gap in r²SCAN+rVV10 is usually too narrow, unless a real 4f level lies inside it."], "structure": {"cell": {"a": 7.26, "b": 12.579, "c": 7.938, "beta": 107.8}, "sites": [["K", "2a", 0, 0, 0], ["K", "4g", 0, 0.3364, 0], ["Pr", "2d", 0, 0.5, 0.5], ["Tm", "4h", 0, 0.167, 0.5], ["Se", "4i", 0.2223, 0, 0.7076], ["Se", "8j", 0.2431, 0.3266, 0.7085]], "relaxed_in": "r²SCAN+rVV10", "before_relaxation": {"source": "a calculated one from the Alexandria database", "space_group": "C2/m", "cell": {"a": 7.339, "b": 12.714, "c": 8.072, "beta": 107.69}, "sites": [["K", "2a", 0, 0, 0], ["K", "4g", 0, 0.3356, 0], ["Pr", "2d", 0, 0.5, 0.5], ["Tm", "4h", 0, 0.167, 0.5], ["Se", "4i", 0.2224, 0, 0.7053], ["Se", "8j", 0.2417, 0.327, 0.7057]]}}, "values": {"formation_energy_eV_per_atom": -2.033, "energy_above_hull_meV_per_atom": 8, "band_gap_eV": 2.23, "gap_is_direct": false, "least_direct_gap_eV": 2.7, "density_g_per_cm3": 5.15, "volume_Å3_per_atom": 28.76, "magnetic_order_without_4f_moments": "none", "dimensions_of_bonding": 3, "is_polar": false, "nearest_neighbours_Å": {"Tm–Se": 2.85, "Pr–Se": 2.97, "K–Se": 3.21}, "neighbours": {"K1": "6 Se (2 at 3.21 and 4 at 3.31 Å) [KSe₆ octahedron, angles 78 to 102°]", "K2": "6 Se (2 at 3.22, 2 at 3.29 and 2 at 3.31 Å) [KSe₆ octahedron, angles 78 to 103°]", "Pr": "6 Se at 2.97 Å [PrSe₆ octahedron, angles 85 to 95°]", "Tm": "6 Se at 2.85 Å [TmSe₆ octahedron, angles 85 to 92°]", "Se1": "2 Tm at 2.85 Å, 1 Pr at 2.97 Å and 3 K (1 at 3.21 and 2 at 3.29 Å)", "Se2": "2 Tm at 2.85 Å, 1 Pr at 2.97 Å and 3 K (1 at 3.22 and 2 at 3.31 Å)"}, "lowest_mixture_of_other_formulas": [{"formula": "KTmSe2", "space_group": "R-3m", "share_of_atoms": 0.667, "formation_energy_eV_per_atom": -2.048, "structure_is_by_analogy": true}, {"formula": "KPrSe2", "space_group": "R-3m", "share_of_atoms": 0.333, "formation_energy_eV_per_atom": -2.027, "structure_is_by_analogy": true}], "energy_above_that_mixture_meV_per_atom": 8}, "notes_on_the_results": {"notes": ["Through its 6 Se, Pr shares edges with 6 Tm. Through its 6 Se, Tm shares edges with 3 Pr and 3 Tm. That count leaves out K.", "No moments survive from a start with parallel spins.", "The band gap is indirect, from Γ to the zone-boundary point k = (0, 1, 0). The least direct gap lies at the zone-boundary point k = (0.5, 0.5, −0.5). Here k is in the reciprocal axes of the conventional cell."], "on_the_method": {"known_error": "On compounds with a large volume per atom in our tests, it missed measured formation enthalpies by 0.06 eV per atom and volumes by 1.7% on average. Its competing phases and elements may have used any of our builds. Put on one zero, their energies agreed within 0.13 meV per atom in nine of ten, but about one magnetic run in fifty ended in another state."}}, "run_times": {"relaxation_and_ground_state": ["The learned potential PET-OMat, first guess at the structure, which DFT may not use (12 atoms): 12 s on 4 vCPUs (AMD EPYC).", "Our DFT code, r²SCAN+rVV10 single point (12 atoms, 30 k-points, spin-polarised): 33 s on 4 vCPUs (Intel Xeon).", "Our DFT code, r²SCAN+rVV10 single point (12 atoms, 108 k-points): 13 s on 16 vCPUs (Intel Xeon).", "Our DFT code, r²SCAN+rVV10 relaxation (12 atoms, 30 k-points, 5 steps): 13 s on 16 vCPUs (Intel Xeon).", "Our DFT code, r²SCAN+rVV10 single point with band energies, 2 runs (12 atoms, 30 k-points): 7 s (bands at 69 k-points) and 13 s (bands at 47 k-points) on 16 vCPUs.", "Our DFT code, r²SCAN+rVV10 single point with band energies (12 atoms, 30 k-points, bands at 23 k-points): 31 s on 4 vCPUs (Intel Xeon).", "Together these used 17 vCPU-minutes."]}}